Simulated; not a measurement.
{"formula": "V2CrPt9", "space_group": "P4/mmm", "property": "electric field gradients and quadrupole couplings", "method": {"name": "r²SCAN", "program": "dft", "known_error": "These runs use the DFT code's usual PAW data, as the ground state did."}, "notes": ["The gradients are for atoms at rest. Vzz is the tensor's principal value of largest size. A coupling is the size of eQVzz/h, for the isotope's tabulated quadrupole moment Q (Stone, IAEA, INDC(NDS)-0833, 2021). A site's number counts its element's sites in the structure's order.", "Spin–orbit coupling is left out, which can move the gradients at and beside Pt. In our tests it moved some heavy elements' by next to nothing, and Bi's in Bi₂Se₃ by over half.", "The gradients are those of the magnetic state, whose order, uneven filling of the orbitals or slight distortion can give a site a gradient or an asymmetry that the structure's symmetry forbids. Where it makes a site's atoms differ, the largest is given. An NQR line leaves out the hyperfine field of that order, which would split it.", "The remaining notes are on the crystal's structure and ground state.", "r²SCAN can give a metal moments that are too large, or that the real one lacks, and can choose the wrong order."], "caution": "Some of these results are doubtful; see the notes after them.", "structure": {"cell": {"a": 3.891, "c": 11.72}, "sites": [["V", "2g", 0, 0, 0.3296], ["Cr", "1a", 0, 0, 0], ["Pt", "1c", 0.5, 0.5, 0], ["Pt", "2e", 0, 0.5, 0.5], ["Pt", "2h", 0.5, 0.5, 0.3349], ["Pt", "4i", 0, 0.5, 0.1699]], "relaxed_in": "r²SCAN", "starting_structure": "a calculated one from the Alexandria database"}, "values": {"sites": {"V": {"Vzz_1e21_V_per_m2": -1.79, "asymmetry": 0.0, "isotope": "51V", "quadrupole_coupling_size_MHz": 2.25, "highest_NQR_line_MHz": 0.481}, "Cr": {"Vzz_1e21_V_per_m2": -1.05, "asymmetry": 0.0, "isotope": "53Cr", "quadrupole_coupling_size_MHz": 3.8, "highest_NQR_line_MHz": 1.9}, "Pt1": {"Vzz_1e21_V_per_m2": -3.7, "asymmetry": 0.0, "Vzz_axis": "along c"}, "Pt2": {"Vzz_1e21_V_per_m2": -3.96, "asymmetry": 0.2, "Vzz_axis": "at right angles to c"}, "Pt3": {"Vzz_1e21_V_per_m2": -5.28, "asymmetry": 0.0, "Vzz_axis": "along c"}, "Pt4": {"Vzz_1e21_V_per_m2": -4.17, "asymmetry": 0.24, "Vzz_axis": "at right angles to c"}}}, "ground_state": {"method": "r²SCAN", "program": "dft", "energy_above_hull_meV_per_atom": 0, "magnetic_order": "ferromagnetic", "kind_of_order_is_decided_in_this_method": false}, "notes_on_the_results": {"notes": ["At Pt2, a coarser mesh of k-points changes the gradient by 6%.", "By Löwdin's projections in the DFT code, Pt2's d orbitals hold 8.95 electrons, and dxy + dx²−y² − (dxz + dyz)/2 − dz² is +0.05, with z along the axis of Vzz; Pt3's d orbitals hold 8.93 electrons, and dxy + dx²−y² − (dxz + dyz)/2 − dz² is +0.03, with z along the axis of Vzz; Pt4's d orbitals hold 8.95 electrons, and dxy + dx²−y² − (dxz + dyz)/2 − dz² is +0.04, with z along the axis of Vzz. These counts move charge from anions to cations, so they compare only between sites with like neighbours, and to about 0.03 electron. A positive imbalance makes Vzz more positive, but uneven p orbitals, which aren't counted, often outweigh it.", "The gradient at Pt1, Pt2, Pt3 and Pt4 is what is left of large parts that cancel.", "At V and Cr, a coarser mesh of k-points may change the gradient by up to a quarter, or by 0.04 × 10²¹ V/m² where it is small.", "We haven't compared a gradient at Pt1, Pt2, Pt3 and Pt4 with measurement, so the known error doesn't cover it.", "The remaining notes are on the crystal's structure and ground state.", "The magnetic order is undecided, since the lowest states are too close to rank with confidence."]}, "run_times": {"this_property": ["r²SCAN single point with electric field gradients (12 atoms, 1,024 k-points, spin-polarised): 8.2 min on 16 vCPUs (Intel Xeon).", "r²SCAN single point with electric field gradients on a coarser k-mesh as a check (12 atoms, 486 k-points, spin-polarised): 95 s on 4 vCPUs (Intel Xeon).", "r²SCAN single point (12 atoms, 648 k-points, spin-polarised): 42 s on 16 vCPUs (AMD EPYC).", "Together these used 2.5 vCPU-hours."]}}